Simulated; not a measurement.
{"title": "A matched pair for the selective deposition of HfO₂: HfCl₄, with iPrOH as the inhibitor, on Cu(111) and on SiO₂", "precursor": "HfCl₄ [hafnium tetrachloride]", "inhibitor": "iPrOH [isopropanol]", "co-reactant": "H₂O [water]", "series": ["Selective deposition: HfCl₄ [hafnium tetrachloride], after each inhibitor, on two surfaces. The first is bare Cu(111), and the second is amorphous SiO₂ with 4.1 OH per nm²"], "method": "Plane-wave PAW DFT, on periodic slabs. Learned potentials quenched any glass and proposed the poses and paths, and r²SCAN+rVV10 refined the lowest, so it gives the structures, bond lengths and charges. The other functionals' energies are single points on those structures, with hybrids only where the slab has a gap. A lower pose or path may exist, and only a few sorts of first reaction were searched. On a layer those were up to three sorts at what is left of the surface, and one attack on the inhibitor.", "known_errors": "Such calculations failed our test of whether they predict a measured selectivity. A kinetic rule, which we fixed beforehand, turned their energies into a call of growth on one surface, on the other, or with no selectivity. It was right for 22 of 50 published cases (44%), where always saying “no selectivity” is right for 25. Of the 25 selective cases it got 6 and had 3 backwards, and it called 9 of the other 25 selective. Where all the functionals agreed it was right for 19 of 38. On 24 further cases it got 11, as does that same guess. This tests the slabs, the energies and that rule together, and says nothing of any one energy's accuracy. The simpler comparisons of rates that are given here weren't tested themselves, and neither they nor the methods' agreement should be read as a forecast of whether or where a film grows. Each surface is one small, ideal patch, which is taken to stay as it is. A rate is that of the most reactive site that was found, however scarce, so a face with few such sites can seem as reactive as one with many. Steps, grain boundaries, dirt, later reactions, the precursor's decomposition in the gas and the growth of nuclei are left out, so a ratio of first steps' rates isn't a film's selectivity. This method's transition states missed our check against measurements: r²SCAN+rVV10 put 18 of 19, mostly of small molecules on silicon and metals, lower against the gas than experiments do, and was off by 0.38 eV on average (76% of their mean size, or 3.7 decades in a rate at 250 °C), and rev-vdW-DF2 by 0.30 eV (59%). A second check judged r²SCAN+rVV10's mean errors by pass marks that we fixed beforehand. Its measurements are mostly of small molecules, and its desorptions mostly of weakly bound ones, near 200 K. The 55 free-energy barriers to desorption from metals were 22% off, mostly too high, which passes, but is no better than guessing one value for all (rev-vdW-DF2 was 30% off, mostly too low, and misses). Without Au and Ag r²SCAN+rVV10's error is 32%, which would miss. The 31 on bare oxides and graphite were 18% off, which passes (rev-vdW-DF2 was 29% off, and misses). The 20 prefactors of desorption were 1.5 decades off, mostly too high, which only just passes, but is no better than guessing one value for all. The 16 free-energy barriers to a first reaction on metals were 26% off, mostly too low, which misses (rev-vdW-DF2 was 26% off, mostly too low, and misses). The 14 free-energy barriers to a layer's decomposition on metals were 51% off, mostly too high, which misses, and is no better than guessing one value for all (rev-vdW-DF2 was 50% off, and misses). The worst was four times too high, in a perfect layer that left its fragments no free site, and 3 more layers gave no value. The 10 chances that a precursor reacts at a collision were 4.2 decades off, too high in 8, which misses, and is no better than guessing one value for all (rev-vdW-DF2 was 4.0 decades off, too high in 8, and misses). About half of those references are our estimates from the dose that saturates a face, whereas the calculation is for its best site. The 12 chances that H₂ or CH₄ reacts at a collision with a metal were 1.6 decades off, too high in 12, which passes (rev-vdW-DF2 was 1.0 decades off, too high in 10, and passes). The 43 full layers' densities were 27% off, which misses. On metals the outcome was right for 42 of 43 molecules that react on heating, and 18 of 27 that leave whole, which misses. Another 5 of its slowest cases hadn't ended. No rate was checked for a precursor of Mo, Ru or Hf, on a native oxide, or for any precursor on a layer. The SiO₂ slab isn't in its lowest form. The values here count from the slab as it was prepared, unless they say otherwise.", "definitions": "Energies are electronic ones, in eV, with no zero-point term. A binding energy, a top and a reaction energy count from the surface and the molecule apart, and are negative where they lie lower. A reaction's top is its highest saddle, or what stands in for one, and its products may lie higher still. Its barrier is that top above the whole molecule's bound state, as it's given. No barrier was searched between that state and the gas or a path's start, so the desorption barrier is taken as the binding's size. A reaction's values are those of the site where its path was followed, and its product may lie lower at another. A table of the fastest reaction's rates takes each method's own fastest at each temperature. But on a layer each reaction's way in from the gas was followed too, and gives the top where it's the harder step. A layer's loss counts from the intact layer, with any co-reactant apart. It's that of one of the better-held molecules, so a weaker one may go sooner, and the last ones later. A method that has no value for it is given r²SCAN+rVV10's in the fates. Those and the uptakes are a freshly dosed layer's, before any co-reactant. A star marks what is bound to the surface, and ·H a molecule or ligand that has taken up a hydrogen.", "rates": {"about": "Rates are by transition-state theory, from each named method's energies on r²SCAN+rVV10's structures, with a value for each temperature. The spread is the range of the methods' logarithms. rev-vdW-DF2 and optB88-vdW are close kin, so their agreement shows little. Gases are ideal, with their translation, rigid rotation, symmetry number and spin. Calculated vibrations are r²SCAN+rVV10's harmonic ones, of the whole molecule and of the surface's light atoms that it engages. A small imaginary one counts as real, and any under 50 cm⁻¹ is raised to that. Vibrations from the clean face are r²SCAN+rVV10's harmonic ones for the same sort of state without the inhibitor, so they leave out any entropy that crowding takes. Estimated vibrations come from a rule of ours, which turns a gas's rigid motions into soft vibrations and is fitted to calculated ones, so their prefactors are only typical ones. On 919 calculated states, most of them outside that fit, it misses the free energy's thermal part by 12% on average (about 13-fold in a rate at 280 °C), and by far more with bulky ligands, so it's shifted to match a like calculated state where there is one. Every site is taken to cover 0.2 nm², to match the calculated one, to ignore its neighbours and to trap each molecule that strikes it while it's empty. Desorption follows from that by detailed balance. “At once” marks a constant over kT/h, about 10¹³ s⁻¹, where this theory fails and no spread is given. A reaction's rate is how fast an unreacted site is converted for good, if that were its only reaction. A product can fall back until its by-product leaves, or until a further step uses it up, which is assumed to take a second. Only the time that a site spends unreacted is counted, so a rate can exceed that step's. A layer's group that leaves as a molecule counts as lost only once it's in the gas. An H atom that splits off an arriving molecule on a metal is assumed not to return. The rate includes the wait for a molecule, so it can't exceed the collisions, and methods that all reach that limit may still differ on the barrier. Tunnelling, other conformers and a weakly bound molecule's free gliding are left out, so the spread isn't the whole error. These are single steps on an ideal face, and not rates of growth.", "celsius": [150, 250, 350], "pressures_Pa": {"precursor": 10, "inhibitor": 100, "co-reactant": 100}}, "surfaces": {"Cu(111)": {"is": "bare Cu(111)", "work_function_eV": {"r²SCAN+rVV10": 4.93}}, "SiO₂": {"is": "amorphous SiO₂ with 4.1 OH per nm²", "note": "This is one patch of 1.5 nm² of one glass, whose sites differ from each other and from other patches'. It has strained small rings, and hollows about 5 Å deep.", "slab's_band_edges_from_the_vacuum_eV": {"r²SCAN+rVV10": {"highest_filled": -8.15, "lowest_empty": -1.93}, "HSE06-D3(BJ)": {"highest_filled": -9.09, "lowest_empty": -1.75}}}}, "precursor_on_the_clean_surfaces": {"Cu(111)": {"cell": "0.88 nm², 64 atoms before the gas, 4×4 k-points and 510 eV", "whole_molecule": {"held_by": "4 bonds between its Hf and the face's Cu and 3 bonds between its Cl and the face's Cu", "shortest_distances_Å": {"its Hf to the face's Cu": 2.51, "its Cl to the face's Cu": 2.43}, "its_most_stretched_bond": "Hf–Cl, by 8%", "bader_charge_of_the_bound_molecule_e": -0.3, "binding_energy_eV": {"r²SCAN+rVV10": -1.24, "rev-vdW-DF2": -0.72, "optB88-vdW": -0.78, "spread": "0.52 eV (42%)"}, "vibrations": "calculated", "desorption": {"log10_prefactor_per_second_at_250_C": 16.5, "log10_rate_constant_per_second": {"r²SCAN+rVV10": [3.0, 5.6, 7.4], "rev-vdW-DF2": [9.2, 10.6, 11.6], "optB88-vdW": [8.5, 10.1, 11.1], "spread": [6.2, 5.0, 4.2]}}}, "fastest_reaction_by_r²SCAN+rVV10_at_250_C": {"equation": "HfCl₄ → HfCl₃* + Cl*", "doubts": ["Some of these results are doubtful; see the notes after them."], "sort": "scission of its Hf–Cl bond", "lengths_at_its_top_Å": {"Hf–Cl, parting": 2.95}, "bader_charge_of_the_gas's_atoms_at_its_end_e": -0.21, "barrier_eV": {"r²SCAN+rVV10": 0.13, "rev-vdW-DF2": 0.08, "optB88-vdW": 0.08, "spread": "0.05 eV (38%)"}, "top_eV": {"r²SCAN+rVV10": -1.11, "rev-vdW-DF2": -0.64, "optB88-vdW": -0.7, "spread": "0.47 eV (42%)"}, "reaction_energy_eV": {"r²SCAN+rVV10": -1.19, "rev-vdW-DF2": -0.71, "optB88-vdW": -0.77, "spread": "0.48 eV (40%)"}, "vibrations": "calculated", "log10_prefactor_per_second_at_250_C": 12.8, "notes_on_the_results": {"doubts": ["By r²SCAN+rVV10 at 250 °C its product mostly falls back, so its rate rests on the assumed further step, and would be higher if that is quicker, as when its parts move apart on the metal or one of them desorbs."]}}, "log10_rate_of_the_fastest_reaction_per_site_per_second": {"r²SCAN+rVV10": [0.0, -1.4, -3.1], "rev-vdW-DF2": [-4.6, -6.1, -7.0], "optB88-vdW": [-3.9, -5.5, -6.5], "spread": [4.6, 4.7, 3.9]}}, "SiO₂": {"cell": "1.45 nm², 101 atoms before the gas, 1×1 k-points and 540 eV", "whole_molecule": {"held_by": "2 bonds between its Hf and the face's O and 2 hydrogen bonds between its Cl and the face's H", "shortest_distances_Å": {"its Hf to the face's O": 2.32, "its Cl to the face's H": 2.36}, "its_most_stretched_bond": "Hf–Cl, by 6%", "bader_charge_of_the_bound_molecule_e": -0.04, "binding_energy_eV": {"r²SCAN+rVV10": -1.32, "rev-vdW-DF2": -1.03, "optB88-vdW": -1.28, "HSE06-D3(BJ)": -1.36, "ωB97M-V": -1.44, "spread": "0.41 eV (31%)"}, "vibrations": "calculated", "desorption": {"log10_prefactor_per_second_at_250_C": 17.4, "log10_rate_constant_per_second": {"r²SCAN+rVV10": [3.0, 5.7, 7.6], "rev-vdW-DF2": [6.4, 8.5, 9.9], "optB88-vdW": [3.5, 6.2, 8.0], "HSE06-D3(BJ)": [2.5, 5.4, 7.3], "ωB97M-V": [1.6, 4.6, 6.7], "spread": [4.8, 3.9, 3.2]}}}, "fastest_reaction_by_r²SCAN+rVV10_at_250_C": {"equation": "O–H* + HfCl₄ → O–HfCl₃* + HCl", "sort": "exchange of its Cl with the face's O–H", "lengths_at_its_top_Å": {"O–H, parting": 1.39, "H–Cl, forming": 1.43, "Hf–O, forming": 2.1}, "barrier_eV": {"r²SCAN+rVV10": 0.59, "rev-vdW-DF2": 0.57, "optB88-vdW": 0.59, "HSE06-D3(BJ)": 0.63, "ωB97M-V": 0.72, "spread": "0.15 eV (25%)"}, "top_eV": {"r²SCAN+rVV10": -0.73, "rev-vdW-DF2": -0.47, "optB88-vdW": -0.69, "HSE06-D3(BJ)": -0.73, "ωB97M-V": -0.72, "spread": "0.26 eV (36%)"}, "reaction_energy_with_the_by_product_in_the_gas_eV": {"r²SCAN+rVV10": -0.56, "rev-vdW-DF2": -0.43, "optB88-vdW": -0.59, "HSE06-D3(BJ)": -0.66, "ωB97M-V": -0.67, "spread": "0.24 eV (43%)"}, "desorption_barrier_of_the_by_product_eV": {"r²SCAN+rVV10": 0.5, "rev-vdW-DF2": 0.4, "optB88-vdW": 0.49, "HSE06-D3(BJ)": 0.43, "ωB97M-V": 0.49, "spread": "0.10 eV (20%)"}, "vibrations": "calculated", "log10_prefactor_per_second_at_250_C": 12.5}, "log10_rate_of_the_fastest_reaction_per_site_per_second": {"r²SCAN+rVV10": [4.2, 4.1, 4.0], "rev-vdW-DF2": [4.1, 3.7, 3.1], "optB88-vdW": [4.2, 4.1, 4.0], "HSE06-D3(BJ)": [4.2, 4.1, 4.0], "ωB97M-V": [4.1, 4.1, 4.0], "spread": [0.1, 0.4, 0.9]}}}, "inhibitor_on_the_clean_surfaces": {"Cu(111)": {"cell": "0.88 nm², 64 atoms before the gas, 4×4 k-points and 540 eV", "whole_molecule": {"held_by": "1 bond between its O and the face's Cu", "shortest_distances_Å": {"its O to the face's Cu": 2.18}, "bader_charge_of_the_bound_molecule_e": 0.0, "binding_energy_eV": {"r²SCAN+rVV10": -0.71, "rev-vdW-DF2": -0.52, "optB88-vdW": -0.6, "spread": "0.19 eV (27%)"}, "vibrations": "calculated", "desorption": {"log10_prefactor_per_second_at_250_C": 16.2, "log10_rate_constant_per_second": {"r²SCAN+rVV10": [8.8, 10.2, 11.2], "rev-vdW-DF2": [11.1, 12.1, 12.7], "optB88-vdW": [10.1, 11.3, 12.1], "spread": [2.3, 1.9, 1.5]}}}, "fastest_reaction_by_r²SCAN+rVV10_at_250_C": {"equation": "iPrOH → OiPr* + H*, by O–H scission", "doubts": ["Some of these results are doubtful; see the notes after them."], "sort": "scission of its O–H bond", "lengths_at_its_top_Å": {"O–H, parting": 1.37}, "bader_charge_of_the_gas's_atoms_at_its_end_e": -0.89, "barrier_eV": {"r²SCAN+rVV10": 1.05, "rev-vdW-DF2": 1.11, "optB88-vdW": 1.15, "spread": "0.10 eV (10%)"}, "vibrations": "calculated", "log10_prefactor_per_second_at_250_C": 12.8, "notes_on_the_results": {"doubts": ["By r²SCAN+rVV10 at 250 °C its H could return within a second, so its rate holds only if that H is carried off.", "Its reaction energy is that of a lower form of the product, to which no way was calculated."]}}, "log10_rate_of_the_fastest_reaction_per_site_per_second": {"r²SCAN+rVV10": [-0.8, -0.4, 0.0], "rev-vdW-DF2": [-3.8, -2.7, -2.0], "optB88-vdW": [-3.3, -2.3, -1.6], "spread": [3.0, 2.3, 2.0]}, "other_reactions": [{"equation": "iPrOH → C₃H₇O* + H*, by C–H scission", "doubts": ["Some of these results are doubtful; see the notes after them."], "notes_on_the_results": {"doubts": ["Its reaction energy is that of a lower form of the product, to which no way was calculated."]}}]}, "SiO₂": {"cell": "1.45 nm², 101 atoms before the gas, 1×1 k-points and 540 eV", "whole_molecule": {"held_by": "1 hydrogen bond between its O and the face's H and 1 hydrogen bond between its H and the face's O", "shortest_distances_Å": {"its O to the face's H": 1.59, "its H to the face's O": 1.89}, "bader_charge_of_the_bound_molecule_e": 0.05, "binding_energy_eV": {"r²SCAN+rVV10": -1.09, "rev-vdW-DF2": -1.05, "optB88-vdW": -1.22, "HSE06-D3(BJ)": -1.11, "ωB97M-V": -1.06, "spread": "0.17 eV (16%)"}, "vibrations": "calculated", "desorption": {"log10_prefactor_per_second_at_250_C": 17.3, "log10_rate_constant_per_second": {"r²SCAN+rVV10": [5.5, 7.8, 9.3], "rev-vdW-DF2": [5.9, 8.1, 9.6], "optB88-vdW": [3.9, 6.5, 8.2], "HSE06-D3(BJ)": [5.2, 7.5, 9.1], "ωB97M-V": [5.8, 8.0, 9.5], "spread": [2.0, 1.6, 1.4]}}}, "fastest_reaction_by_r²SCAN+rVV10_at_250_C": {"equation": "OH* + iPrOH → OiPr* + H₂O", "sort": "condensation of its O–H with the face's O–H group", "lengths_at_its_top_Å": {"O–H, parting": 1.16, "Si–O, forming": 1.79, "H–O, forming": 1.2}, "barrier_eV": {"r²SCAN+rVV10": 1.44, "rev-vdW-DF2": 1.44, "optB88-vdW": 1.55, "HSE06-D3(BJ)": 1.63, "ωB97M-V": 1.59, "spread": "0.19 eV (13%)"}, "reaction_energy_with_the_by_product_in_the_gas_eV": {"r²SCAN+rVV10": -0.15, "rev-vdW-DF2": -0.14, "optB88-vdW": -0.22, "HSE06-D3(BJ)": -0.16, "ωB97M-V": -0.19, "spread": "0.08 eV (53%)"}, "desorption_barrier_of_the_by_product_eV": "The products lie under 0.1 eV higher apart than where the path ended, which may be a strained state.", "vibrations": "calculated", "log10_prefactor_per_second_at_250_C": 11.5}, "log10_rate_of_the_fastest_reaction_per_site_per_second": {"r²SCAN+rVV10": [-3.1, -3.1, -2.7], "rev-vdW-DF2": [-3.6, -3.6, -3.1], "optB88-vdW": [-3.8, -2.9, -2.5], "HSE06-D3(BJ)": [-4.0, -4.3, -4.1], "ωB97M-V": [-4.0, -3.9, -4.1], "spread": [0.9, 1.4, 1.6]}, "other_reactions": [{"equation": "iPrOH → OiPr* + H*, by O–H scission, opening one of the face's Si–O bonds", "doubts": ["Some of these results are doubtful; see the notes after them."], "notes_on_the_results": {"doubts": ["At 250 °C its product mostly falls back.", "A stretch of its way has no located saddle, and a higher one may lie there.", "A path with a saddle 0.37 eV lower was passed over, for its poorer product or its other stages."]}}]}}, "inhibitor_layers": {"Cu(111)": {"form": "a layer of C₃H₇O from iPrOH, held by O–Cu bonds (iPrOH → C₃H₇O* + ½ H₂)", "molecules_in_the_cell": 5, "molecules_per_nm2": 3.4, "height_Å": 4.3, "bonds_to_the_face": {"O–Cu": {"for_each_molecule": 3.0, "mean_Å": 2.02}}, "share_of_the_face_hidden_from_above": 0.8, "widest_opening_from_above_Å": 2.2, "widest_opening_with_one_missing_Å": 3.7, "energy_of_adding_the_first_eV": {"r²SCAN+rVV10": -0.74, "rev-vdW-DF2": -0.42, "optB88-vdW": -0.52, "spread": "0.32 eV (43%)"}, "loss_by_heat": {"equation": "C₃H₇O* → C₃H₆O + H*", "top_eV": {"r²SCAN+rVV10": 1.18, "rev-vdW-DF2": 1.12, "optB88-vdW": 1.17, "spread": "0.06 eV (5%)"}, "reaction_energy_with_the_by_product_in_the_gas_eV": {"r²SCAN+rVV10": 1.11, "rev-vdW-DF2": 0.87, "optB88-vdW": 1.04, "spread": "0.24 eV (22%)"}, "vibrations": "calculated", "log10_rate_per_molecule_per_second": {"r²SCAN+rVV10": [1.7, 4.0, 5.6], "rev-vdW-DF2": [2.4, 4.5, 6.0], "optB88-vdW": [1.7, 4.0, 5.6], "spread": [0.7, 0.5, 0.4]}}, "loss_by_H₂O": {"equation": "C₃H₇O* + H₂O → iPrOH + OH*", "top_eV": {"r²SCAN+rVV10": -0.23, "rev-vdW-DF2": -0.2, "optB88-vdW": -0.25, "spread": "0.05 eV (22%)"}, "note": "In r²SCAN+rVV10 its top is crossed far faster than this, and the rate is set by the escape of what leaves.", "reaction_energy_with_the_by_product_adsorbed_eV": {"r²SCAN+rVV10": -0.36, "rev-vdW-DF2": -0.27, "optB88-vdW": -0.31, "spread": "0.09 eV (25%)"}, "reaction_energy_with_the_by_product_in_the_gas_eV": {"r²SCAN+rVV10": 0.53, "rev-vdW-DF2": 0.46, "optB88-vdW": 0.58, "spread": "0.12 eV (23%)"}, "vibrations": "calculated", "log10_rate_per_molecule_per_second": {"r²SCAN+rVV10": [1.1, 2.3, 3.0], "rev-vdW-DF2": [2.0, 3.0, 3.5], "optB88-vdW": [0.6, 1.9, 2.7], "spread": [1.4, 1.1, 0.8]}}}, "SiO₂": {"form": "a layer of C₃H₇O and H from iPrOH, held by O–Si bonds, in which each molecule has opened one of the face's own bonds (iPrOH → C₃H₇O* + H*)", "doubts": ["Some of these results are doubtful; see the notes after them."], "molecules_in_the_cell": 2, "molecules_per_nm2": 1.4, "height_Å": 3.8, "bonds_to_the_face": {"O–Si": {"for_each_molecule": 1.0, "mean_Å": 1.61}}, "hydrogen_bonds": {"the face's O–H to its O": {"for_each_molecule": 0.5, "mean_Å": 1.75}}, "share_of_the_face_hidden_from_above": 0.33, "widest_opening_from_above_Å": 7.3, "widest_opening_with_one_missing_Å": 10.6, "face's_protons_left_in_the_cell": {"O–H": 8}, "energy_of_adding_the_first_eV": {"r²SCAN+rVV10": -1.43, "rev-vdW-DF2": -1.35, "optB88-vdW": -1.52, "HSE06-D3(BJ)": -1.41, "ωB97M-V": -1.42, "spread": "0.17 eV (12%)"}, "notes_on_the_results": {"doubts": ["By r²SCAN+rVV10 this form wouldn't be taken up in 100 s at 100 Pa and then stay for a second, between 100 and 300 °C, so the layer may not form.", "The layer that we call full hides 33% of the face, not counting the face's own groups, and has an opening 7.3 Å wide. One more molecule can be added, and only our criterion on its energy stops the layer there.", "Its first molecule's energy is -1.43 eV in r²SCAN+rVV10, where the separate calculation of its reactions on the clean face gave -0.89, at another site or in another pose or cell.", "The layer with a hole lies 0.8 eV above the best packing of as many molecules, and one of its face's atoms is 3.2 Å from its place on the clean face. So the hole may be more reactive than a site that was never filled."]}}}, "precursor_on_a_full_layer": {"Cu(111)": {"note": "These take the layer as given, though r²SCAN+rVV10 doesn't show it to stay at 150 or 250 or 350 °C.", "cell": "1.48 nm², with 163 atoms in the slab and its layer, 2×2 k-points and a cutoff of 540 eV", "whole_molecule": {"held_by": "no bond or hydrogen bond, going by distances", "shortest_distances_Å": {"its Cl to the face's Cu": 3.29}, "height_of_its_Hf_above_the_undisturbed_layer's_highest_heavy_atom_Å": 2.1, "bader_charge_of_the_bound_molecule_e": -0.03, "binding_energy_eV": {"r²SCAN+rVV10": -0.45, "rev-vdW-DF2": -0.36, "optB88-vdW": -0.59, "spread": "0.23 eV (51%)"}, "vibrations": "estimated", "desorption": {"log10_rate_constant_per_second": {"r²SCAN+rVV10": [12.5, "at once", "at once"], "rev-vdW-DF2": ["at once", "at once", "at once"], "optB88-vdW": [10.8, 11.9, 12.6]}}}, "fastest_reaction_by_r²SCAN+rVV10_at_250_C": {"equation": "[C₃H₇O]* + HfCl₄ → Cl* + [C₃H₇O]HfCl₃, where the inhibitor's group is in square brackets", "doubts": ["Some of these results are doubtful; see the notes after them."], "sort": "an attack at the O that anchors the inhibitor, with a ligand going to the face's Cu", "reaction_energy_with_the_by_product_in_the_gas_eV": {"r²SCAN+rVV10": -0.9, "rev-vdW-DF2": -1.0, "optB88-vdW": -0.91, "spread": "0.10 eV (11%)"}, "vibrations": "estimated", "notes_on_the_results": {"doubts": ["No barrier was found on the path to its product, so its rate is an upper limit.", "That nothing hinders its way from the gas is the learned potential's finding alone.", "In DFT its products didn't keep the equation's bonds while they lay together on the surface, so only their energy apart is given."]}}, "log10_rate_of_the_fastest_reaction_per_site_per_second": {"r²SCAN+rVV10": [4.2, 4.1, 4.1], "rev-vdW-DF2": [4.2, 4.1, 4.1], "optB88-vdW": [4.2, 4.1, 4.1], "spread": [0.0, 0.0, 0.0]}}, "SiO₂": "It wasn't calculated, since this layer isn't shown to stay at any of these temperatures, by any of the methods."}, "precursor_on_a_layer_with_one_molecule_missing": {"SiO₂": "It wasn't calculated, since this layer isn't shown to stay at any of these temperatures, by any of the methods."}, "comparison": {"about": "These are calculated steps on ideal slabs, and no forecast of whether or where a film grows, even where the methods agree. A rule that we built on such steps called 22 of 50 published cases of selective deposition rightly (44%), where always saying “no selectivity” gets 25. What follows comes from the same states as the rates above. The precursor's uptake is how often an empty site gains it for at least a second. Where the bound molecule stays that long, every collision is assumed to count, less any that a calculated saddle before that state turns back. Otherwise it's the collisions times the chance of its likeliest reaction that leaves its central atom there. It has a range where a product can fall back or carry that atom off, or where the whole molecule, if it ignored its neighbours, would fill most sites but leaves within a second, as the further step that uses that state up takes a second or no time. Where r²SCAN+rVV10 has a by-product leave within that second, its calculated exit is the further step, and gives no range. By our own criterion the inhibitor stays where a lone molecule takes the layer's form within 100 s at 100 Pa, and then can't return to the gas within a second. A form that loses an H to a metal, or an acidic one to a bare metallic nitride's N or a metal's adsorbed O (whose hop to the metal is assumed), stays instead unless it's over 0.2 eV uphill in free energy, with that H adsorbed or gone as H₂ at 0.1 Pa, and always where we lack the H's energy. The layer is then taken to be complete, unless heat removes one of its molecules, or takes one over the top of a scission on a metal (other than a β hydrogen's), within a second, which may only thin it, and the precursor then has no rate. Nor has it where a form that wouldn't last crosses such a top, or loses one of two fragments other than H, sooner than it returns to the gas. Otherwise, where no form stays the surface is taken to be clean, though a few molecules may still break there, and where only another form does, whose layer wasn't calculated, the precursor has no rate. A layer is full by our own cut-off on what a further molecule gains, and a missing molecule's site is as it was before the inhibitor came. Further bonds, cross-links and reactions of a molecule's leftover ligands are left out, and only a few sorts of loss were searched. A form that has given off a by-product is assumed not to return, though on a hydroxylated oxide it might, by taking a neighbouring OH's proton.", "the_inhibitor's_fate": {"Cu(111)": {"r²SCAN+rVV10": ["thins or decomposes", "thins or decomposes", "thins or decomposes"], "rev-vdW-DF2": ["reacts too slowly to stay", "reacts too slowly to stay", "doesn't stay"], "optB88-vdW": ["reacts too slowly to stay", "reacts too slowly to stay", "thins or decomposes"]}, "SiO₂": {"r²SCAN+rVV10": ["doesn't stay by the paths that were found", "doesn't stay by the paths that were found", "has no known fate (its layer's energies and a lone molecule's disagree)"], "rev-vdW-DF2": ["doesn't stay by the paths that were found", "doesn't stay by the paths that were found", "has no known fate (its layer's energies and a lone molecule's disagree)"], "optB88-vdW": ["doesn't stay by the paths that were found", "has no known fate (its layer's energies and a lone molecule's disagree)", "has no known fate (its layer's energies and a lone molecule's disagree)"], "HSE06-D3(BJ)": ["doesn't stay by the paths that were found", "doesn't stay by the paths that were found", "doesn't stay by the paths that were found"], "ωB97M-V": ["doesn't stay by the paths that were found", "doesn't stay by the paths that were found", "doesn't stay by the paths that were found"]}}, "log10_of_the_precursor's_uptake_on_Cu(111)_over_that_on_SiO₂": {"without the inhibitor": {"r²SCAN+rVV10": ["-3.0 to 0.0", "-5.5 to 0.0", "-7.1 to 0.0"], "rev-vdW-DF2": ["-8.7 to 0.1", "-9.8 to 0.4", "-10.1 to 0.9"], "optB88-vdW": ["-8.1 to 0.0", "-9.6 to 0.0", "-10.5 to 0.0"], "spread": [5.7, 4.3, 3.4]}}, "at_250_C": {"the inhibitor": "By r²SCAN+rVV10, on Cu(111) the inhibitor thins or decomposes, and on SiO₂ it doesn't stay by the paths that were found. On Cu(111) the layer's form lasts only if the H that it loses is carried off. On Cu(111) heat removes a better-held molecule of the layer in about 10^-4 s (C₃H₇O* → C₃H₆O + H*, +1.1 eV). What that leaves can differ from the calculated gap. On Cu(111) H₂O removes a better-held molecule of the layer in about 10^-2 s (C₃H₇O* + H₂O → iPrOH + OH*, +0.5 eV). What that leaves can differ from the calculated gap. On SiO₂ the inhibitor would react in about 10^3.1 s, so a longer dose or a slightly lower barrier would leave some of it. By rev-vdW-DF2 and optB88-vdW, on Cu(111) it reacts too slowly to stay. By optB88-vdW, on SiO₂ it has no known fate (its layer's energies and a lone molecule's disagree).", "without the inhibitor": "By r²SCAN+rVV10, on Cu(111) the precursor is taken up by reacting (HfCl₄ → HfCl₃* + Cl*), at about 10^-1 s⁻¹, or at about 10^4 s⁻¹ if that product, which can fall back, is used up at once. On SiO₂ the precursor is taken up by reacting (O–H* + HfCl₄ → O–HfCl₃* + HCl), at about 10^4 s⁻¹. Its calculated uptake is left undecided between the two by all 3 methods."}}, "run_times": {"about": "Measured hours of all the calculations that this pair draws on, most of which other records share. A card is a GPU.", "programs": ["dft", "dft", "PET-MAD-S 1.6.0", "dft-python", "simple-dftd3 1.7"], "r²SCAN+rVV10": {"core_hours": 1880.34}, "rev-vdW-DF2": {"core_hours": 209.97}, "optB88-vdW": {"core_hours": 207.14}, "HSE06-D3(BJ)": {"core_hours": 6.96, "card_hours": 0.06}, "ωB97M-V": {"core_hours": 10.12, "card_hours": 0.12}, "searches, and other runs": {"core_hours": 627.94, "card_hours": 0.21}}}